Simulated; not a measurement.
{"formula": "CuGa4", "space_group": "Cmmm", "property": "plasma frequency and Fermi velocity", "method": {"name": "r²SCAN", "program": "The DFT code and BoltzTraP2 26.3.1", "known_error": "In our tests on 28 metals, its plasma frequencies missed the measured ones by 13% in the median and were mostly too high, most of all in the magnets Fe and FeSn, at 1.7 and 2.6 times the measured."}, "notes": ["BoltzTraP2 interpolated the bands from 7368 irreducible k-points. The sums over the Fermi surface are at 300 K, without spin–orbit coupling. The plasma frequency is Drude's, unscreened. All electrons are taken to have one mean free path λ, which isn't calculated. Correlations that make electrons heavier are left out."], "values": {"plasma_frequency_eV": 8.18, "rms_fermi_velocity_1e5_m_per_s": 11.3, "resistivity_times_mean_free_path_1e-16_ohm_m2": 8.61, "lowest_plasma_frequency_eV": 7.87, "highest_plasma_frequency_eV": 8.43, "resistivity_times_mean_free_path_along_best_axis_1e-16_ohm_m2": 8.16, "resistivity_times_mean_free_path_along_worst_axis_1e-16_ohm_m2": 9.24}, "structure": {"cell": {"a": 5.78, "b": 10.824, "c": 2.726}, "sites": [["Cu", "2a", 0, 0, 0], ["Ga", "8q", 0.2224, 0.3688, 0.5]], "relaxed_in": "r²SCAN", "starting_structure": "a calculated one from the Alexandria database"}, "ground_state": {"method": "r²SCAN", "program": "dft", "energy_above_hull_meV_per_atom": 65, "magnetic_order": "none"}, "notes_on_the_results": {"notes": ["The plasma frequency is 8.43 eV along c, 8.22 along b and 7.87 along a, with a root mean square of 8.18. On their own k-mesh, these sums have 0.34 states per eV and atom at the Fermi level.", "The resistivity times λ is 8.16 × 10⁻¹⁶ Ω m² along c, 8.48 along b and 9.24 along a, with a harmonic mean of 8.61.", "The remaining notes are on the crystal's structure and ground state.", "The crystal's relaxation began in space group C2/c with 10 atoms in the primitive cell, and ended within 0.03 Å of the higher symmetry of space group Cmmm."]}, "run_times": {"this_property": ["r²SCAN single point with band energies, 6 runs (5 atoms, 512 k-points): from 23 s (bands at 152 k-points) to 29 s (bands at 320 k-points) on 4 vCPUs, summing to 2.6 min.", "r²SCAN single point with band energies, 6 runs (5 atoms, 512 k-points): from 11 s (bands at 984 k-points) to 18 s (bands at 2,456 k-points) on 16 vCPUs (AMD EPYC), summing to 83 s.", "BoltzTraP2, band interpolation and Boltzmann transport, 4 runs (5 atoms): from 13 s (6 bands, 152 irreducible k-points) to 57 s (6 bands, 2,663 irreducible k-points) on 4 vCPUs (AMD EPYC), summing to 99 s.", "BoltzTraP2, band interpolation and Boltzmann transport (5 atoms, 6 bands, 7,368 irreducible k-points): 3.0 min on 32 vCPUs (AMD EPYC).", "Together these used 2.3 vCPU-hours."]}}